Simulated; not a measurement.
{"formula": "Y2RhAuC", "space_group": "P4/mmm", "property": "band gap", "method": {"name": "HSE06, without phonons or spin–orbit coupling", "program": "dft", "known_error": "In our tests HSE06 closed several narrow gaps, of up to 0.3 eV, and an optical one of 0.75 eV. A zero can also be false where the real crystal has a lower symmetry."}, "values": {"band_gap_eV": 0.0, "band_gap_with_spin_orbit_eV": null}, "structure": {"cell": {"a": 4.988, "c": 3.847}, "sites": [["Y", "2e", 0, 0.5, 0.5], ["Rh", "1a", 0, 0, 0], ["Au", "1c", 0.5, 0.5, 0], ["C", "1b", 0, 0, 0.5]], "relaxed_in": "r²SCAN", "starting_structure": "a calculated one from the Alexandria database"}, "ground_state": {"method": "r²SCAN", "program": "dft", "energy_above_hull_meV_per_atom": 14, "band_gap_eV": 0.0, "band_gap_with_spin_orbit_eV": 0.0, "magnetic_order": "none"}, "notes_on_the_results": {"notes": ["HSE06 with spin–orbit coupling wasn't run, since so plain a metal would have no gap with it either."]}, "run_times": {"this_property": ["HSE06 single point with band energies (5 atoms, 224 k-points, bands at 4 k-points): 17 s on 16 vCPUs (AMD EPYC)."]}}